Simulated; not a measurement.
{"formula": "AuCl3", "space_group": "P2_1/c", "property": "relaxed structure and ground state", "method": {"name": "AM05", "program": "VASP 6.6.1", "in_general": "The crystal is relaxed with density functional theory in VASP, a plane-wave PAW code, using AM05, a GGA functional, with spin. DFT starts from a learned potential's guess (PET-MAD or PET-OMat) where that lies near the starting structure, and from the starting structure too where the guess goes far. A few collinear magnetic orders are tried wherever a moment survives, and the relaxation keeps the starting symmetry unless such an order lowers it. All this is at 0 K, for perfectly ordered crystals, without zero-point energy, spin–orbit coupling, a Hubbard U or long-range dispersion forces. VASP gives the energies, forces and stresses, and our own optimiser moves the atoms and the cell, with the stress corrected for the finite cutoff."}, "caution": "Some of these results are doubtful; see the notes after them.", "structure": {"cell": {"a": 10.45, "b": 11.768, "c": 10.033, "beta": 116.03}, "sites": [["Au", "4e", 0.0012, 0.0905, 0.1353], ["Cl", "4e", 0.1688, 0.6726, 0.3186], ["Cl", "4e", 0.1693, 0, 0.0761], ["Cl", "4e", 0.1735, 0.1725, 0.3353]], "relaxed_in": "AM05", "starting_structure": "a measured one from the Crystallography Open Database", "before_relaxation": {"space_group": "P2_1/c", "cell": {"a": 6.57, "b": 11.04, "c": 6.44, "beta": 113.3}, "sites": [["Au", "4e", 0.0415, 0.0868, 0.2337], ["Cl", "4e", 0.18, 0.662, 0.105], ["Cl", "4e", 0.258, 0.003, 0.059], ["Cl", "4e", 0.335, 0.169, 0.509]]}}, "values": {"volume_Å3_per_atom": 69.29, "density_g_per_cm3": 1.82, "band_gap_eV": 1.72, "least_direct_gap_eV": 1.72, "magnetic_order": "none"}, "measured": ["The calculation began from the structure of COD 2310075 (Clark et al., Acta Crystallographica, 1958, doi:10.1107/S0365110X58000694)."], "notes_on_the_results": {"notes": ["Relaxed AuCl₃: space group P2_1/c, 16 atoms in the primitive cell, 69.29 Å³ per atom, 1.82 g/cm³", "Neighbours: Au has 4 Cl (2 at 2.24 and 2 at 2.34 Å) [AuCl₄ square, angles 85 to 92°]. Cl1 has 1 Au at 2.24 Å. Cl2 has 2 Au at 2.34 Å (95° apart). Cl3 has 1 Au at 2.24 Å. The shortest Au–Au distance is 3.44 Å.", "The strongest bonds, judged by their lengths, form separate Au₂Cl₆ groups, and the shortest contact between those is Cl–Cl at 4.56 Å.", "This relaxation began from a learned potential's guess, far from the starting structure, from which the calculation couldn't be completed.", "Elemental Cl couldn't be calculated in AM05, so there is no formation energy.", "Magnetism: no moments survive from a start with parallel spins.", "Band gap (AM05): 1.72 eV, direct, at Γ. The valence bands are as high at the zone-boundary point k = (0.5, 0, 0), to within 0.01 eV. Here k is in the reciprocal axes of the conventional cell."], "on_the_method": {"caveats": ["Its layers, chains or molecules are all but unbound in this functional, so its volume probably depends on where the relaxation stopped."]}}, "run_times": {"this_calculation": ["VASP, AM05 single point, 2 runs (16 atoms, 12 k-points, spin-polarised, light settings): 2.0 to 2.4 min each on 32 vCPUs (AMD EPYC).", "The learned potential PET-OMat, finite-difference Hessian to precondition DFT's relaxation, 12 runs (16 atoms): 9 to 13 s each on 4 vCPUs, summing to 2.2 min.", "VASP, AM05 relaxation, 11 runs (16 atoms): from 12 min (6 k-points, 2 steps) to 1.9 h (8 k-points, 14 steps) on 32 vCPUs, summing to 9.0 h.", "VASP, AM05 relaxation, with its SCF unconverged, 2 runs (16 atoms, 3×3×3 k-mesh): 25 to 34 min each on 32 vCPUs (AMD EPYC).", "VASP, check of an input that wasn't run, unfinished: 1 s on 32 vCPUs (Intel Xeon).", "VASP, AM05 single point with band energies (16 atoms, 12 k-points, bands at 47 k-points): 14 min on 32 vCPUs (AMD EPYC).", "Together these used 330 vCPU-hours."]}}